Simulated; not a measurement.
{"formula": "Rb2CuICl3", "space_group": "Aea2", "property": "band gap", "method": {"name": "HSE06, without phonons or spin–orbit coupling, but for the values that name the coupling", "program": "dft", "known_error": "In our tests on 44 magnetic insulators of 3d metals, HSE06 missed the measured gap, mostly an edge of absorption, by 0.7 eV on average, and was usually too wide."}, "notes": ["Whether the gap is direct is judged in the zone of the magnetic cell, which is twice as large as the crystal's primitive cell and folds its bands.", "That is with the moments along c, and is only an estimate, since a magnet's band edges may be other states in the two methods.", "The remaining notes are on the crystal's structure and ground state.", "r²SCAN binds monovalent Cu in halides too weakly against divalent Cu and the metal, by 0.3 to 0.5 eV for each Cu atom in our tests against measurement. So it makes the real CuCl, CuBr and CuI unstable, and halides with less Cu too stable.", "r²SCAN+rVV10 can choose the wrong magnetic order, or give one to a crystal that really has none."], "caution": "The crystal's structure or ground state is in some doubt; see the notes after the results.", "structure": {"cell": {"a": 7.209, "b": 7.209, "c": 16.455}, "sites": [["Rb", "4a", 0, 0, 0], ["Rb", "4a", 0, 0, 0.262], ["Cu", "4a", 0, 0, 0.6198], ["I", "4a", 0, 0, 0.7871], ["Cl", "4a", 0, 0, 0.4776], ["Cl", "8b", 0.2218, 0.2218, 0.6252]], "relaxed_in": "r²SCAN+rVV10", "starting_structure": "a calculated one, made by putting other elements into a structure from the Materials Project or the Crystallography Open Database and relaxing it with the learned potential PET-OMat"}, "values": {"band_gap_eV": 2.34, "gap_type": "direct", "least_direct_gap_eV": 2.34, "band_gap_with_spin_orbit_eV": 2.31, "sizes_of_the_largest_moments_within_atomic_spheres_μB": {"Cu": 0.61}}, "ground_state": {"method": "r²SCAN+rVV10", "program": "dft", "energy_above_hull_meV_per_atom": 13, "band_gap_eV": 0.86, "band_gap_with_spin_orbit_eV": 0.83, "magnetic_order": "antiferromagnetic", "kind_of_order_is_decided_in_this_method": false}, "notes_on_the_results": {"notes": ["The gap with spin–orbit coupling is HSE06's, less the 0.03 eV that the coupling takes from the gap in r²SCAN+rVV10 on this structure.", "The remaining notes are on the crystal's structure and ground state.", "The magnetic order is undecided, since the lowest states are too close to rank with confidence.", "The gap depends on the order: in r²SCAN+rVV10 and on the same k-points, another state, with a net moment of 1.0 μB per formula unit, has a gap that is 0.08 eV narrower."]}, "run_times": {"this_property": ["HSE06 single point with band energies (28 atoms, 8 k-points, bands at 6 k-points, spin-polarised): 2.2 min on 32 vCPUs (Intel Xeon)."]}}